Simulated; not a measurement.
{"formula": "Pd5Zn2Sb", "space_group": "Fmm2", "property": "plasma frequency and Fermi velocity", "method": {"name": "r²SCAN", "program": "The DFT code and BoltzTraP2 26.3.1", "known_error": "In our tests on 28 metals, its plasma frequencies missed the measured ones by 13% in the median and were mostly too high, most of all in the magnets Fe and FeSn, at 1.7 and 2.6 times the measured."}, "notes": ["BoltzTraP2 interpolated the bands from 3608 irreducible k-points. The sums over the Fermi surface are at 300 K, without spin–orbit coupling. The plasma frequency is Drude's, unscreened. All electrons are taken to have one mean free path λ, which isn't calculated. Correlations that make electrons heavier are left out."], "values": {"plasma_frequency_eV": 3.88, "rms_fermi_velocity_1e5_m_per_s": 5.14, "resistivity_times_mean_free_path_1e-16_ohm_m2": 18.4, "lowest_plasma_frequency_eV": 3.25, "highest_plasma_frequency_eV": 4.44, "resistivity_times_mean_free_path_along_best_axis_1e-16_ohm_m2": 15.2, "resistivity_times_mean_free_path_along_worst_axis_1e-16_ohm_m2": 24.4}, "structure": {"cell": {"a": 5.662, "b": 9.204, "c": 9.407}, "sites": [["Pd", "4a", 0, 0, 0], ["Pd", "8b", 0.25, 0.25, 0.0621], ["Pd", "8d", 0.2421, 0, 0.2548], ["Zn", "8c", 0, 0.2376, 0.8072], ["Sb", "4a", 0, 0, 0.5078]], "relaxed_in": "r²SCAN", "starting_structure": "a calculated one from the Alexandria database"}, "ground_state": {"method": "r²SCAN", "program": "dft", "energy_above_hull_meV_per_atom": 107, "magnetic_order": "none"}, "notes_on_the_results": {"notes": ["The plasma frequency is 4.44 eV along b, 3.86 along c and 3.25 along a, with a root mean square of 3.88. On their own k-mesh, these sums have 0.33 states per eV and atom at the Fermi level.", "The resistivity times λ is 15.2 × 10⁻¹⁶ Ω m² along b, 17.9 along c and 24.4 along a, with a harmonic mean of 18.4.", "The remaining notes are on the crystal's structure and ground state.", "The crystal's relaxation began in space group Cm with 8 atoms in the primitive cell, and ended within 0.03 Å of the higher symmetry of space group Fmm2."]}, "run_times": {"this_property": ["r²SCAN single point with band energies, 9 runs (8 atoms, 360 k-points): from 13 s (bands at 320 k-points) to 70 s (bands at 1,203 k-points) on 16 vCPUs, summing to 4.5 min.", "BoltzTraP2, band interpolation and Boltzmann transport, 3 runs (8 atoms, 4 bands): from 5 s (476 irreducible k-points) to 18 s (1,305 irreducible k-points) on 4 vCPUs (AMD EPYC), summing to 31 s.", "BoltzTraP2, band interpolation and Boltzmann transport (8 atoms, 4 bands, 3,608 irreducible k-points): 36 s on 32 vCPUs (AMD EPYC).", "Together these used 94 vCPU-minutes."]}}